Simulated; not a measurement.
{"formula": "CaLaAu4", "space_group": "I-4m2", "property": "electric field gradients and quadrupole couplings", "method": {"name": "r²SCAN", "program": "dft", "known_error": "These runs use's own PAW data, which differ from the ground state's."}, "notes": ["The gradients are for atoms at rest. Vzz is the tensor's principal value of largest size. A coupling is the size of eQVzz/h, for the isotope's tabulated quadrupole moment Q (Stone, IAEA, INDC(NDS)-0833, 2021). A site's number counts its element's sites in the structure's order.", "Spin–orbit coupling is left out, which can move the gradients at and beside Au. In our tests it moved some heavy elements' by next to nothing, and Bi's in Bi₂Se₃ by over half."], "caution": "Some of these results are doubtful; see the notes after them.", "structure": {"cell": {"a": 4.036, "c": 18.142}, "sites": [["Ca", "2a", 0, 0, 0], ["La", "2c", 0, 0.5, 0.25], ["Au", "4e", 0, 0, 0.4263], ["Au", "4f", 0, 0.5, 0.6731]], "relaxed_in": "r²SCAN", "starting_structure": "a calculated one from the Alexandria database"}, "values": {"sites": {"Ca": {"Vzz_1e21_V_per_m2": 1.95, "asymmetry": 0.0, "isotope": "43Ca", "quadrupole_coupling_size_MHz": 1.93, "highest_NQR_line_MHz": 0.413}, "La": {"Vzz_1e21_V_per_m2": 4.25, "asymmetry": 0.0, "isotope": "139La", "quadrupole_coupling_size_MHz": 21.2, "highest_NQR_line_MHz": 4.54}, "Au1": {"Vzz_1e21_V_per_m2": -29.4, "asymmetry": 0.87, "Vzz_axis": "along c (towards a neighbouring Au)", "isotope": "197Au", "quadrupole_coupling_size_MHz": 389, "highest_NQR_line_MHz": 218}, "Au2": {"Vzz_1e21_V_per_m2": 28.2, "asymmetry": 0.74, "Vzz_axis": "at right angles to c", "isotope": "197Au", "quadrupole_coupling_size_MHz": 373, "highest_NQR_line_MHz": 203}}}, "ground_state": {"method": "r²SCAN", "program": "dft", "energy_above_hull_meV_per_atom": 58, "magnetic_order": "none"}, "notes_on_the_results": {"notes": ["By Löwdin's projections in the DFT code, Au1's d orbitals hold 9.73 electrons, and dxy + dx²−y² − (dxz + dyz)/2 − dz² is +0.03, with z along the axis of Vzz; Au2's d orbitals hold 9.65 electrons, and dxy + dx²−y² − (dxz + dyz)/2 − dz² is 0.00, with z along the axis of Vzz. These counts move charge from anions to cations, so they compare only between sites with like neighbours, and to about 0.03 electron. A positive imbalance makes Vzz more positive, but uneven p orbitals, which aren't counted, often outweigh it.", "The gradient at Au1 and Au2 is less sure than the known error says. Those of linear gold(I) were 11 to 38% too small, and those of square-planar gold(III) up to 1.9 mm/s off, most of all where the measured one is near zero.", "At Ca and La, a coarser mesh of k-points may change the gradient by up to a quarter, or by 0.04 × 10²¹ V/m² where it is small.", "Where the asymmetry is near 1, Vzz's sign and axis say little.", "The remaining notes are on the crystal's structure and ground state.", "The crystal lies 58 meV per atom above another structure of this formula, one from OQMD in space group Imm2."]}, "run_times": {"this_property": ["r²SCAN single point with electric field gradients (6 atoms, 2,700 k-points): 1.9 min on 4 vCPUs (Intel Xeon).", "r²SCAN single point with electric field gradients on a coarser k-mesh as a check (6 atoms, 1,600 k-points): 58 s on 4 vCPUs (Intel Xeon).", "r²SCAN single point (6 atoms, 576 k-points): 32 s on 4 vCPUs (Intel Xeon).", "Together these used 14 vCPU-minutes."]}}